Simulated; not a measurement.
{"material": "amorphous Ga₇₁Mg₂₉ oxide", "nominal_atomic_percent": {"Ga": 30.15, "Mg": 12.31, "O": 57.54}, "how_its_cells_were_made": "The learned potential PET-MAD-S 1.6 cooled 6 melts of about 99 atoms (starting temperature 2800 to 3200 K) at 62 to 71 K/ps, with its pressure corrected to DFT's, to 45% of their starting temperature, and then to 300 K in a few ps. VASP, in r²SCAN+rVV10 without spin, then relaxed each glass's atoms and volume at 0 K. Springs kept the hot anions from pairing. So fast a quench leaves more disorder than a real glass has, and the composition may really crystallise or unmix.", "cell": "Number 3 of 6. One cell's values scatter about the glass's.", "atoms_in_the_cell": {"Ga": 30, "Mg": 13, "O": 58}, "structure": {"method": "A learned potential's quench, last relaxed in r²SCAN+rVV10 by our DFT code.", "cubic_cell_side_angstrom": 10.682, "positions_angstrom": {"Ga": [[9.85, 8.71, 6.68], [7.06, 10.07, 4.17], [9.39, 6.88, 0.01], [6.5, 0.5, 1.16], [4.47, 8.05, 4.67], [2.52, 2.03, 7.46], [5.18, 3.92, 8.68], [7.06, 4.07, 3.42], [10.31, 3.12, 8.25], [7.51, 2.23, 9.3], [5.48, 10.61, 9.01], [6.28, 7.96, 10.29], [2.35, 9.54, 9.98], [6.43, 7.16, 2.81], [3.6, 1.31, 0.56], [1.49, 10.19, 2.13], [4.45, 4.12, 1.16], [3.09, 3.08, 4.75], [1.02, 2.97, 2.22], [9.37, 8.3, 2.41], [0.29, 5.94, 3.11], [0.64, 6.3, 8.17], [9.91, 9.31, 9.64], [3.26, 9.39, 7.13], [1.22, 0.41, 5.21], [7.82, 3.77, 6.26], [5.01, 5.27, 6.05], [9.47, 0.79, 2.89], [7.06, 5.08, 0.59], [8.4, 6.73, 5.07]], "Mg": [[6.53, 8.05, 7.13], [4.12, 0.39, 3.63], [3.33, 5.39, 3.25], [3.44, 7.39, 1.33], [5.64, 1.76, 6.26], [1.21, 7.85, 4.99], [3.65, 6.81, 8.85], [2.16, 4.47, 10.41], [10.24, 3.06, 4.98], [9.41, 3.57, 0.71], [0.48, 1.6, 10.51], [8.18, 5.6, 8.4], [8.41, 0.64, 6.96]], "O": [[6.75, 1.0, 8.11], [7.09, 3.76, 8.32], [0.26, 9.56, 5.51], [0.26, 7.2, 6.64], [4.78, 0.69, 1.83], [6.39, 9.84, 10.47], [0.66, 3.73, 0.56], [4.29, 2.52, 7.8], [1.88, 6.75, 3.45], [5.55, 4.65, 10.39], [6.46, 1.92, 0.04], [8.14, 8.35, 5.98], [10.11, 1.93, 1.66], [2.34, 8.97, 1.06], [7.21, 0.58, 5.49], [9.24, 2.52, 6.83], [3.5, 4.84, 5.13], [9.32, 2.34, 9.69], [1.25, 2.42, 8.74], [2.69, 3.28, 2.95], [6.03, 3.73, 5.78], [3.01, 8.31, 5.68], [7.19, 7.32, 8.84], [10.37, 9.84, 2.49], [5.28, 9.62, 4.2], [4.23, 1.71, 4.98], [1.6, 2.54, 5.83], [10.47, 1.28, 4.33], [9.92, 7.2, 4.09], [8.64, 5.26, 10.31], [0.66, 10.36, 10.01], [4.76, 5.5, 7.86], [10.4, 7.5, 9.31], [8.32, 3.35, 4.51], [2.27, 10.49, 3.76], [7.65, 8.55, 3.18], [8.9, 8.66, 0.41], [10.12, 4.89, 8.16], [2.12, 5.68, 8.95], [2.51, 8.46, 8.52], [7.82, 3.92, 1.74], [6.87, 6.87, 1.06], [3.72, 0.2, 9.73], [8.15, 5.58, 6.45], [0.14, 4.18, 3.44], [3.16, 5.45, 1.21], [3.57, 3.02, 10.67], [9.29, 9.89, 8.0], [7.64, 0.45, 2.64], [1.88, 1.14, 1.26], [5.09, 9.43, 7.61], [10.15, 6.73, 1.64], [5.32, 4.34, 2.74], [2.37, 0.28, 6.81], [7.34, 5.92, 3.78], [4.6, 7.21, 3.0], [4.49, 7.69, 10.37], [5.59, 7.02, 5.71]]}}, "density": {"method": "The volume that VASP's r²SCAN+rVV10 gave after the learned potential's quench.", "known_error": "It was 4% from the measured density (root mean square) in 45 oxide glasses and dense films.", "g_per_cm3": 4.54}, "thermal_conductivity": {"method": "Calculated by the harmonic theory of Allen and Feldman, in r²SCAN+rVV10 without spin, by our plane-wave PAW DFT code. That relaxed the cell's atoms again at its volume, to 0.003 eV/Å, and found its force constants by perturbation theory, at 500 eV and Γ. They were interpolated to 4×4×4 wavevectors, with the long-ranged forces of the Born charges. A mode's diffusivity sums its couplings to the others by the heat flux, and we gave that sum's delta function a Gaussian's standard deviation of 1.1 meV, which is four spacings of the lower half of the modes. The modes have Bose–Einstein statistics, and the structure is frozen at every temperature. Anharmonicity, the long free paths of sound waves, any electrons' heat and a film's interfaces are left out.", "known_error": "It usually reads low, and it failed its check on films. For about 55 bulk oxide glasses at room temperature, it gave a median 0.8 of the measured value, and 0.65 to 1.1 for eight in ten. About a quarter of those were measured as diffusivities, which we multiplied by our own heat capacities. For 19 oxide and nitride films the median was 0.8 too, but that range was 0.5 to 1.6, and it predicted the changes between one laboratory's films no better than assuming none. In–Zn and In–Ga–Zn oxides read 0.45 to 0.75, and no oxide of Hf or Zr could be checked. Other temperatures are nearly unchecked, and the cold values can be much lower still, as Si₃N₄'s was at 100 K.", "at_300_k_w_per_m_k": 0.971, "along_x_y_and_z_at_300_k_w_per_m_k": [0.964, 0.915, 1.03], "by_temperature_w_per_m_k": {"100 K": 0.535, "150 K": 0.72, "200 K": 0.838, "250 K": 0.916, "300 K": 0.971, "400 K": 1.04, "500 K": 1.08, "600 K": 1.1}}, "dielectric_response": {"method": "Perturbation theory in r²SCAN+rVV10 by our DFT code, on a shifted 2×2×2 mesh, with the ions' part from the harmonic modes at Γ. One soft mode can dominate that part in a cell.", "known_error": "These weren't themselves checked against measurements. In 356 oxide cells both constants were a median 2% above those of a method in VASP, whose static constant erred by about 25% against measured oxides. That one was 1.6 to 1.8 times too high for five of nine films with much La or Zr, and only 0.4 to 0.6 of the four highest measured constants, those of Nb₂O₅, SrTa₂O₆, LaLuO₃ and a bismuth borate.", "electronic_dielectric_constant": 3.33, "static_dielectric_constant": 10.9, "mean_born_charges_e": {"Ga": 2.79, "Mg": 2.05, "O": -1.9}}, "run_times": ["r²SCAN+rVV10 relaxation, perturbation theory with a field and Allen–Feldman sums in our DFT code (101 atoms): 539 s on 16 vCPUs (AMD EPYC)."]}